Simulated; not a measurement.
{"formula": "Hg2CdS3", "space_group": "Cmc2_1", "property": "Seebeck coefficient against doping and temperature", "of": {"carriers": "electrons"}, "method": {"name": "Boltzmann equation at a constant relaxation time, on r²SCAN's bands with spin–orbit coupling and without rVV10", "program": "The DFT code and BoltzTraP2 26.3.1", "known_error": "In our tests on 18 doped crystals with gaps under 1 eV in r²SCAN, it missed 76 measured coefficients by 24 μV/K in the median, and nine in ten by under 100."}, "notes": ["BoltzTraP2 interpolated the bands from 123 k-points that symmetry leaves distinct, and misses further points near the edges by about 2 meV.", "The undoped values hang on the gap, and the coefficient above all on the assumption that electrons and holes have the same relaxation time. At 300 K they hold only for a perfect crystal, since a real one's defects can outnumber so few carriers.", "Each mass is that of one parabolic band with as many electrons and the same conductivity or Seebeck coefficient. Those are of the electrons alone, and count the undoped crystal's own among them.", "The values without an axis are for grains of all orientations side by side.", "While one sign of carrier conducts, the coefficient depends on how the relaxation time changes with energy, and not on its length. The second set of values has scattering in proportion to the density of states, which in doped crystals missed measurements by more, nearly always falling short, and sometimes had the wrong sign.", "The highest power factor is sought among the dopings of 10¹⁷ to 10²¹ per cm³ that give the coefficient the carriers' own sign, and leave the Fermi level within 0.5 eV of the gap.", "Doping only moves the Fermi level in the static crystal's bands, which is crude at 10²¹ per cm³. Phonon drag and polarons are left out, and whether the crystal can be so doped or so heated isn't calculated."], "caution": "Some of these results are doubtful; see the notes after them.", "structure": {"cell": {"a": 12.475, "b": 7.204, "c": 6.789}, "sites": [["Hg", "8b", 0.1667, 0.1674, 0], ["Cd", "4a", 0, 0.3338, 0.4987], ["S", "4a", 0, 0.3359, 0.1254], ["S", "8b", 0.1655, 0.1673, 0.6227]], "relaxed_in": "r²SCAN+rVV10", "starting_structure": "a calculated one from the Alexandria database"}, "values": {"net_doping_per_cm3": [1e+18, 1e+19, 1e+20, 1e+21], "seebeck_coefficient_microvolt_per_K": {"300 K": [-162, -54, null, null], "600 K": [-248, -105, null, null], "900 K": [-207, -148, null, null]}, "seebeck_coefficient_with_scattering_by_density_of_states_microvolt_per_K": {"300 K": [-105, -16, null, null], "600 K": [-180, -42, null, null], "900 K": [-175, -73, null, null]}, "seebeck_coefficient_by_axis_microvolt_per_K": {"a": {"300 K": [-161, -53, null, null], "600 K": [-247, -104, null, null], "900 K": [-205, -147, null, null]}, "b": {"300 K": [-161, -53, null, null], "600 K": [-247, -104, null, null], "900 K": [-204, -147, null, null]}, "c": {"300 K": [-163, -55, null, null], "600 K": [-250, -107, null, null], "900 K": [-212, -150, null, null]}}, "conductivity_over_relaxation_time_1e18_per_ohm_m_s": {"300 K": [0.35, 2.5, null, null], "600 K": [0.31, 2.4, null, null], "900 K": [0.58, 2.2, null, null]}, "conductivity_over_relaxation_time_by_axis_1e18_per_ohm_m_s": {"a": {"300 K": [0.35, 2.5, null, null], "600 K": [0.31, 2.3, null, null], "900 K": [0.57, 2.2, null, null]}, "b": {"300 K": [0.35, 2.5, null, null], "600 K": [0.31, 2.3, null, null], "900 K": [0.57, 2.2, null, null]}, "c": {"300 K": [0.35, 2.6, null, null], "600 K": [0.31, 2.4, null, null], "900 K": [0.58, 2.3, null, null]}}, "undoped_seebeck_coefficient_microvolt_per_K": {"300 K": -617, "600 K": -297, "900 K": -194}, "undoped_seebeck_coefficient_with_scattering_by_density_of_states_microvolt_per_K": {"300 K": -671, "600 K": -310, "900 K": -196}, "undoped_seebeck_coefficient_by_axis_microvolt_per_K": {"a": {"300 K": -605, "600 K": -292, "900 K": -191}, "b": {"300 K": -604, "600 K": -291, "900 K": -190}, "c": {"300 K": -643, "600 K": -308, "900 K": -202}}, "undoped_conductivity_over_relaxation_time_1e18_per_ohm_m_s": {"300 K": 0.00039, "600 K": 0.068, "900 K": 0.46}, "undoped_conductivity_over_relaxation_time_by_axis_1e18_per_ohm_m_s": {"a": {"300 K": 0.00039, "600 K": 0.068, "900 K": 0.45}, "b": {"300 K": 0.0004, "600 K": 0.069, "900 K": 0.46}, "c": {"300 K": 0.00038, "600 K": 0.068, "900 K": 0.46}}, "undoped_carriers_of_each_sign_per_cm3": {"300 K": 960000000000000.0, "600 K": 2e+17, "900 K": 1.7e+18}, "fermi_level_above_the_conduction_band_bottom_eV": {"300 K": [0.04, 0.2, null, null], "600 K": [-0.01, 0.18, null, null], "900 K": [-0.01, 0.15, null, null]}, "conductivity_mass_in_electron_masses": {"300 K": [0.08, 0.11, null, null], "600 K": [0.094, 0.12, null, null], "900 K": [0.11, 0.13, null, null]}, "seebeck_mass_in_electron_masses": {"300 K": [0.068, 0.084, null, null], "600 K": [0.076, 0.089, null, null], "900 K": [0.086, 0.095, null, null]}, "highest_power_factor_over_relaxation_time_1e10_W_per_m_K2_s": {"300 K": 0.94, "600 K": 2.7, "900 K": 5.0}, "doping_at_that_power_factor_per_cm3": {"300 K": 1e+18, "600 K": 7e+18, "900 K": 2e+19}, "seebeck_coefficient_at_that_power_factor_microvolt_per_K": {"300 K": -137, "600 K": -126, "900 K": -112}, "gap_of_these_bands_eV": 0.42}, "ground_state": {"method": "r²SCAN+rVV10", "program": "dft", "energy_above_hull_meV_per_atom": 32, "magnetic_order": "none"}, "notes_on_the_results": {"notes": ["The undoped crystal's own electrons and holes change the coefficient by 10 μV/K or more up to 10¹⁸ per cm³ at 900 K, and the second set's often at heavier doping and lower temperature too. Those values hang on the gap, and on giving electrons and holes the same relaxation time. r²SCAN usually makes a gap too narrow. HSE06 gives these bands a gap of 1.02 eV.", "The bands have a gap of 0.42 eV, against a gap of 0.46 eV without spin–orbit coupling.", "Within 0.3 eV of their bottom, the conduction bands have minima at Γ (one valley).", "A null Seebeck coefficient at one doping is where the Fermi level would lie over 0.5 eV beyond the gap, which wasn't calculated.", "The remaining notes are on the crystal's structure and ground state.", "In r²SCAN+rVV10, a gap as narrow as this crystal's is often half the real one, or less."]}, "run_times": {"this_property": ["r²SCAN single point, 2 runs (12 atoms): 14 s (36 k-points) and 30 s (120 k-points) on 4 vCPUs (AMD EPYC).", "r²SCAN single point with band energies (12 atoms, 96 k-points, bands at 92 k-points): 23 s on 16 vCPUs (AMD EPYC).", "r²SCAN single point with band energies (12 atoms, 96 k-points, bands at 4 k-points): 19 s on 4 vCPUs (AMD EPYC).", "r²SCAN+SOC single point with band energies, 4 runs (12 atoms, 72 k-points): from 24 s (bands at 27 k-points) to 46 s (bands at 62 k-points) on 16 vCPUs (AMD EPYC), summing to 2.1 min.", "BoltzTraP2, band interpolation and Boltzmann transport (12 atoms, 14 bands, 123 irreducible k-points): 8 s on 4 vCPUs (AMD EPYC).", "BoltzTraP2, band interpolation and search for valleys (12 atoms, 14 bands, 123 irreducible k-points): 6 s on 4 vCPUs (AMD EPYC).", "Together these used 45 vCPU-minutes."]}}